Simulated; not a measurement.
{"formula": "CrSn2F6", "space_group": "P-1", "property": "effective masses", "method": {"name": "r²SCAN+U+rVV10 without spin–orbit coupling or phonons, as the bare bands' conductivity masses, averaged over each edge's carriers at 300 K", "program": "The DFT code and BoltzTraP2 26.3.1"}, "notes": ["A carrier's mass is the harmonic mean over directions.", "The distance to the next band is the least at one k-point, among the states within 0.1 eV of the edge.", "The moments are held in their order, which a real crystal may have lost at 300 K. Another order, even of nearly the same energy, can halve or double a heavy mass.", "Values are capped at 50 mₑ. A heavier mass is only rough, and the interpolation's noise can make it far too light.", "These masses can depend strongly on the U, and with the same U two codes differed by a quarter in one of our tests. Real carriers in such a crystal may hop as small polarons, which are left out.", "The remaining notes are on the crystal's structure and ground state.", "In our tests on five chlorides and bromides, the gap in r²SCAN with a U was up to 1.5 eV too narrow. We have tested no fluoride, whose gap may be several eV too narrow.", "r²SCAN+U+rVV10 can choose the wrong magnetic order, or give one to a crystal that really has none."], "caution": "Some of these results are doubtful; see the notes after them.", "values": {"electron_mass_mₑ": 0.7, "electron_masses_by_direction_mₑ": {"at 18° from c": 0.48, "at 19° from the normal to the ac plane": 0.75, "at 2° from the normal to the bc plane": 1.2}, "electron_mass_within_layers_mₑ": 0.81, "electron_density_of_states_mass_mₑ": 1.2, "effective_density_of_conduction_states_at_300_K_per_cm3": 3.2e+19, "distance_to_the_next_conduction_band_of_its_spin_eV": 0.34, "hole_mass_mₑ": 27, "hole_masses_by_direction_mₑ": {"at 3° from b": 11, "at 17° from [10−1]": "over 50", "at 14° from [101]": "over 50"}, "hole_mass_within_layers_mₑ": 20, "hole_density_of_states_mass_mₑ": 14, "effective_density_of_valence_states_at_300_K_per_cm3": 1.3e+21, "distance_to_the_next_valence_band_of_its_spin_eV": 0.64}, "structure": {"cell": {"a": 4.71, "b": 5.232, "c": 6.031, "alpha": 70.01, "beta": 84.27, "gamma": 91.94}, "sites": [["Cr", "1a", 0, 0, 0], ["Sn", "2i", 0.334, 0.3601, 0.3089], ["F", "2i", -0.0705, 0.3056, 0.7147], ["F", "2i", -0.0539, 0.2236, 0.2103], ["F", "2i", 0.5567, 0.721, 0.0278]], "relaxed_in": "r²SCAN+U+rVV10 (U = 1 eV on Cr)", "starting_structure": "a calculated one from the Alexandria database"}, "ground_state": {"method": "r²SCAN+U+rVV10", "program": "dft", "energy_above_hull_meV_per_atom": 73, "magnetic_order": "antiferromagnetic", "kind_of_order_is_decided_in_this_method": false}, "notes_on_the_results": {"notes": ["Holes: 11.0 mₑ at 3° from b, 83 at 17° from [10−1] and 150 at 14° from [101], with a harmonic mean of 27.5. Within the layers the mass runs from 11.0 mₑ at 2° from b to 110 along a, with a harmonic mean of 20.0, or 18.1 with the heavier counted as 50. Their density-of-states mass, with all bands and valleys, is 14.2 mₑ. At the edge's own wavevector, the next band of its spin lies 0.81 eV lower. Among the states within 0.1 eV of the edge, that vertical distance falls to about 0.64 eV.", "The magnetic cell is twice as large as the crystal's primitive cell. That folds the bands, so the next band can be the same one, brought from another wavevector.", "The remaining notes are on the crystal's structure and ground state.", "The crystal's relaxation moved far from the starting structure.", "The magnetic order is undecided, since the lowest states are too close to rank with confidence.", "The gap depends on the order: in r²SCAN+U+rVV10 and on the same k-points, another state, with a net moment of 4.0 μB per formula unit, has a gap that is 0.10 eV narrower."], "on_the_method": {"known_error": "We have no test on magnets or on bands as narrow as its holes', whose masses depend strongly on the functional and the U, and whose real carriers often hop as small polarons."}}, "run_times": {"this_property": ["r²SCAN+U+rVV10 single point with band energies, 6 runs (18 atoms, 144 k-points, spin-polarised): from 17 s (bands at 1 k-point) to 64 s (bands at 320 k-points) on 16 vCPUs (AMD EPYC), summing to 4.3 min.", "BoltzTraP2, band interpolation and Boltzmann transport (18 atoms, 6 bands, 602 irreducible k-points): 8 s on 4 vCPUs (AMD EPYC).", "Together these used 70 vCPU-minutes."]}}